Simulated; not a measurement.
{"formula": "YMgAgZn", "space_group": "F-43m", "property": "plasma frequency and Fermi velocity", "method": {"name": "r²SCAN", "program": "The DFT code and BoltzTraP2 26.3.1", "known_error": "In our tests on 28 metals, its plasma frequencies missed the measured ones by 13% in the median and were mostly too high, most of all in the magnets Fe and FeSn, at 1.7 and 2.6 times the measured."}, "notes": ["BoltzTraP2 interpolated the bands from 220 irreducible k-points. The sums over the Fermi surface are at 300 K, without spin–orbit coupling. The plasma frequency is Drude's, unscreened. All electrons are taken to have one mean free path λ, which isn't calculated. Correlations that make electrons heavier are left out."], "values": {"plasma_frequency_eV": 5.15, "rms_fermi_velocity_1e5_m_per_s": 6.83, "resistivity_times_mean_free_path_1e-16_ohm_m2": 13.4}, "structure": {"cell": {"a": 6.881}, "sites": [["Y", "4a", 0, 0, 0], ["Mg", "4b", 0.5, 0.5, 0.5], ["Ag", "4c", 0.25, 0.25, 0.25], ["Zn", "4d", 0.75, 0.75, 0.75]], "relaxed_in": "r²SCAN", "starting_structure": "a calculated one from the Alexandria database"}, "ground_state": {"method": "r²SCAN", "program": "dft", "energy_above_hull_meV_per_atom": 2, "magnetic_order": "none"}, "notes_on_the_results": {"notes": ["On their own k-mesh, these sums have 0.44 states per eV and atom at the Fermi level."]}, "run_times": {"this_property": ["r²SCAN single point with band energies, 5 runs (4 atoms, 8×8×8 k-mesh): from 9 s (bands at 45 k-points) to 17 s (bands at 320 k-points) on 4 vCPUs (AMD EPYC), summing to 65 s.", "BoltzTraP2, band interpolation and Boltzmann transport, 3 runs (4 atoms, 3 bands): from 9 s (45 irreducible k-points) to 10 s (104 irreducible k-points) on 4 vCPUs (Intel Xeon), summing to 28 s.", "Together these used 6.2 vCPU-minutes."]}}